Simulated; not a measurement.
{"series": "cyclo[C(CH3)(NCH3)N(CH3)SiH]*, on the clean faces of conductors", "what_changes": "the face", "about": "These values are gathered from the members' own records, and the series may have further members that aren't given here. A pair of members is compared in the methods that have both. The methods disagree on it if two put it in opposite orders, each by more than any stated margin, and it's otherwise too close to tell if one is within that margin. Signs are counted likewise. A percentage is null where the mean size is within the margin. Agreement between methods doesn't show that they're right.", "quantities": [{"quantity": "the energy of 4 CH4(g) + 2 NH3(g) + SiH4(g) → cyclo[C(CH3)(NCH3)N(CH3)SiH]* + 8 H2(g), in eV", "methods_and_checks": ["Plane-wave PAW DFT. rev-vdW-DF2 made the structures and vibrations, from starts that learned potentials proposed, and r²SCAN+rVV10, optB88-vdW and RPBE are single points on those structures. optB88-vdW is close kin to rev-vdW-DF2, so their agreement shows little, and RPBE has no dispersion, so it binds large fragments too weakly. A star marks what is adsorbed. Each fragment is alone in its cell on a clean face, where a film that grows is crowded and rough. Energies are electronic, with no zero-point energy unless they say so. Against 9 binding energies of H, O and small molecules on Ru, Rh and Ir, derived from measurements, the mean absolute error was 0.33 eV (29% of the mean size) in rev-vdW-DF2, 0.49 (43%) in r²SCAN+rVV10, 0.33 (29%) in optB88-vdW and 0.29 (25%) in RPBE. In rev-vdW-DF2, all of them were too strong. RPBE's error is mostly that of NH₃ and two alkanes, which it binds too weakly or not at all. In rev-vdW-DF2, 7 differences between them of over 0.2 eV (0.61 on average) were 25% off, and 100% had the right sign. So rev-vdW-DF2 missed our pass mark (0.2 eV and 25%, with differences under 50% off and 85% right in sign). Trends between faces are barely tested. No measured case had a halogen, a precursor or a large ligand, or was on Mo or a compound."], "members": [{"member": "Co(0001)", "note": "In DFT 2 of its 3 starts didn't stay whole, and the lowest of those became SiN(C(CH3)(NCH3))(CH3)* + H*, so this minimum may be a high and short-lived one, whose energy is no guide to how strongly the face binds it.", "rev-vdW-DF2": 2.86, "r²SCAN+rVV10": 3.58, "optB88-vdW": 2.96, "RPBE": 5.8}, {"member": "Ir(111)", "note": "In DFT 1 of its 4 starts didn't stay whole, and the lowest of those became SiHN(C(CH3)(NCH3))(CH3)*, so this minimum may be a high and short-lived one, whose energy is no guide to how strongly the face binds it.", "rev-vdW-DF2": 1.79, "r²SCAN+rVV10": 1.99, "optB88-vdW": 1.85, "RPBE": 4.7}, {"member": "Ni(111)", "note": "In DFT 1 of its 3 starts didn't stay whole, and the lowest of those became SiHN(C(CH3)(NCH3))(CH3)*, so this minimum may be a high and short-lived one, whose energy is no guide to how strongly the face binds it.", "rev-vdW-DF2": 2.78, "r²SCAN+rVV10": 3.16, "optB88-vdW": 2.85, "RPBE": 5.63}, {"member": "NiSi(010)", "note": "In DFT 4 of its 6 starts didn't stay whole, and the lowest of those became SiH(C(CH3)(NCH3))(NCH3)*, so this minimum may be a high and short-lived one, whose energy is no guide to how strongly the face binds it.", "rev-vdW-DF2": 2.54, "r²SCAN+rVV10": 2.83, "optB88-vdW": 2.54, "RPBE": 5.14}], "agreement": {"margin": 0.05, "all methods but RPBE": {"on_each_member's_sign": {"agree": 4, "disagree": 0}, "on_each_pair's_order": {"agree": 6, "disagree": 0}}, "all methods": {"on_each_member's_sign": {"agree": 4, "disagree": 0}, "on_each_pair's_order": {"agree": 6, "disagree": 0}}, "r²SCAN+rVV10 against rev-vdW-DF2": {"on_each_member's_sign": {"agree": 4, "disagree": 0}, "on_each_pair's_order": {"agree": 6, "disagree": 0}, "mean_difference": 0.398, "mean_absolute_difference_as_percent_of_the_mean_size": 15.9, "mean_absolute_difference_in_changes_between_members_as_percent_of_their_mean_size": 47.8}, "optB88-vdW against rev-vdW-DF2": {"on_each_member's_sign": {"agree": 4, "disagree": 0}, "on_each_pair's_order": {"agree": 6, "disagree": 0}, "mean_difference": 0.0575, "mean_absolute_difference_as_percent_of_the_mean_size": 2.3, "mean_absolute_difference_in_changes_between_members_as_percent_of_their_mean_size": 9.0}, "RPBE against rev-vdW-DF2": {"on_each_member's_sign": {"agree": 4, "disagree": 0}, "on_each_pair's_order": {"agree": 6, "disagree": 0}, "mean_difference": 2.83, "mean_absolute_difference_as_percent_of_the_mean_size": 113.3, "mean_absolute_difference_in_changes_between_members_as_percent_of_their_mean_size": 31.3}}}]}